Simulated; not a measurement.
{"title": "Diffusion of Ti through OsAl, by Os vacancies", "series": ["Guests in OsAl, on the Os site", "Ti in intermetallic compounds, on a host atom's site"], "method": "Plane-wave PAW DFT in our DFT code, in a neutral periodic cell of the ideal crystal, of fixed size, at 0 K, with no zero-point energy or spin–orbit coupling. The learned potential PET-MAD-S 1.6 proposed starting structures, and gives none of the values. r²SCAN relaxed them with quicker settings: a 2×2×2 k-mesh, a smearing of 0.2 eV, coarser grids, larger cores for a host's late metals, and plane waves that fade out around 390 eV. r²SCAN's energies are single points at those structures, on a 5×5×5 mesh (interpolated from a coarser one) with that cutoff at 570 eV and a search for lower electronic and magnetic states, and are extrapolated from a smearing of 0.1 eV to none. PBEsol, RPBE and optB86b-vdW gave single points on the coarse mesh, with spin only where r²SCAN has moments and with those structures stretched to each one's own lattice, and take r²SCAN's correction for the mesh.", "search": "The potential found 9 forms and tried 52 paths between them. r²SCAN then made 7 relaxations, screened the saddles that could matter by single points, and made 5 climbing-image elastic bands, from bent starts. No saddle's vibrations were calculated. The search allows one vacancy, within 5.4 Å of the guest, and at most one host atom on a wrong site, so it leaves out clusters of vacancies. This is diffusion through the perfect lattice, while in a real film grain boundaries are often much faster.", "definitions": "The migration barrier is the highest saddle of the lowest path found on which the guest can travel without end, over the defect's lowest form. The pair has to travel as a whole, so the vacancy must also get round the guest, or leave it and come back. A binding energy is positive where the two attract. The activation energies are the highest saddle over the lone guest on its site, with and without the cost of making the vacancy, and hold at low temperature while few guests are paired. But where a vacancy costs less than the binding energy, most guests on these sites are paired in equilibrium, so the one with equilibrium vacancies counts from the pair, and equals the migration barrier. Clusters aren't allowed for. A guest that prefers another sort of site has to pay that difference too. A removed host atom goes to a reservoir at either of two limits. Each is where the host meets that pure element (hexagonal close-packed Os; face-centred cubic Al) or, if that comes first, where the other element's vacancies cost nothing. Each method has its own limits, which are named as in r²SCAN. These are outer bounds, which ignore antisites, the host's other compounds and any that the guest would form. A relaxation volume is by how much the defect would swell a free crystal, and directions are on the conventional cell's three axes.", "known_errors": "Against measurements, the main method's activation energies with equilibrium vacancies, taken at a pure element's chemical potential or midway between the two and not at these records' narrower limits, were 51% off on average (2.25 eV, and at worst 101% too high, for Mo in MoSi₂) for 10 cases in TiC, ZrC, NbC, NiAl, MoSi₂, TiSi₂, CoSi₂ and TiN, and 9 were too high. That misses our mark for the values. The other functionals erred alike. The cell's size and the search's limits explain a part. The rest, which wasn't tested, is probably that real samples are off stoichiometry, and diffuse by clusters of defects or along boundaries. So diffusion in a real film may be many decades faster. The barrier wasn't checked apart from the other terms. In tests, a final mesh 1.6 times as dense moved 9 barriers by 0.01 eV on average (0.4% of their size, and 0.03 eV at most), and 21 vacancies' formation energies by 0.03 eV on average (1.4% of their size, and 0.13 eV at most). Cells of twice the size moved 14 barriers by 0.09 eV on average (3.0% of their size, and 0.39 eV at most), and 12 vacancies' formation energies by 0.07 eV on average (2.3% of their size, and 0.29 eV at most). VASP in our DFT code's place moved 7 barriers by 0.01 eV on average (0.3% of their size, and 0.02 eV at most), and 4 vacancies' formation energies by 0.01 eV on average (0.3% of their size, and 0.02 eV at most). The search can miss a lower path or form. Of 53 routes that a test searched again, twice as hard and with other potentials, 4 ended with a saddle or a resting form over 0.1 eV lower, and 2 with one that much higher, by up to 23% of the barrier. Binding energies are less sure in proportion. The denser mesh moved 7 of them by 0.03 eV on average (9% of their size, and 0.06 eV at most), and the larger cells moved 10 by 0.04 eV (10%, and 0.14 eV at most).", "doubts": ["Some of these results are doubtful; see the notes after them."], "host": {"name": "OsAl", "structure": "CsCl type", "space_group": "Pm-3m (221)", "r²SCAN lattice constants, Å": [2.998, 2.998, 2.998], "r²SCAN bulk modulus, GPa": 253, "supercell": "108 sites, at least 12.72 Å from their images", "formation energy, eV per atom": {"r²SCAN": -0.44, "PBEsol": -0.35, "RPBE": -0.36, "optB86b-vdW": -0.37}, "r²SCAN mean Bader charges, e": {"Os": -2.29, "Al": 2.29}, "r²SCAN chemical potentials, in eV from the pure elements'": {"Os-rich": {"Os": 0.0, "Al": -0.89}, "Al-rich": {"Os": -0.89, "Al": 0.0}}}, "values": {"migration barrier, eV": {"PBEsol": 3.32, "RPBE": 3.08, "optB86b-vdW": 3.13}, "vacancy's formation energy, eV": {"against pure Os": {"r²SCAN": 1.46, "PBEsol": 1.39, "RPBE": 1.25, "optB86b-vdW": 1.36}, "Os-rich": {"r²SCAN": 1.46, "PBEsol": 1.39, "RPBE": 1.25, "optB86b-vdW": 1.36}, "Al-rich": {"r²SCAN": 0.57, "PBEsol": 0.69, "RPBE": 0.53, "optB86b-vdW": 0.63}}, "activation energy with equilibrium vacancies, eV": {"Os-rich": {"PBEsol": 4.14, "RPBE": 3.8, "optB86b-vdW": 3.95}, "Al-rich": {"PBEsol": 3.44, "RPBE": 3.08, "optB86b-vdW": 3.22}}, "r²SCAN binding energy of a pair 5.19 Å apart, partly with the quicker settings, eV": -0.03, "the path's highest hop that moves the guest": {"in which": "an atom of Al moves 2.54 Å and the guest moves 2.49 Å", "its top over the lowest pair, eV": {"r²SCAN": 1.99, "PBEsol": 1.81, "RPBE": 1.7, "optB86b-vdW": 1.75}}, "directions": "That barrier is for travel in all three dimensions."}, "rates": {"about": "Each is log₁₀ of a rate in s⁻¹, as ν exp(−E/kT) with that functional's energy. ν is 3 THz, the frequency in a sine-shaped well of the limiting hop's r²SCAN height, length and mass. That leaves out the entropy and the number of equivalent hops, which can add two or more decades, and an error of 0.1 eV is 0.75 decades at 400 °C.", "one pair's passages over the highest saddle": {"100 °C": {"r²SCAN": -31.8, "PBEsol": -32.3, "RPBE": -29.1, "optB86b-vdW": -29.8}, "400 °C": {"r²SCAN": -12.1, "PBEsol": -12.3, "RPBE": -10.6, "optB86b-vdW": -11.0}, "800 °C": {"r²SCAN": -2.9, "PBEsol": -3.1, "RPBE": -2.0, "optB86b-vdW": -2.2}}}, "the lowest form, in r²SCAN": {"form": "The guest is on a site of Al, 0.09 Å from its centre. Empty or shared site: Os (2.6 Å from the guest). An atom of Al (2.8 Å from the guest) stands on a site of Os.", "guest's nearest atoms' distances, Å": {"Os": [2.53, 2.59, 2.6, 2.6, 2.62, 2.62], "Al": [2.81, 2.92, 2.95, 2.96, 3.09, 3.09, 3.12]}, "guest's Bader charge, e": 1.47, "guest's Bader volume, Å³": 9.3, "guest's moment, μB": 0.0, "relaxation volume, Å³": 3.9, "atoms around the guest (x y z from it, Å)": "Os 1.47 1.46 -1.45; Os 1.46 1.46 1.56; Os -1.55 1.49 -1.46; Os 1.49 -1.56 -1.46; Os -1.56 1.40 1.57; Os 1.40 -1.56 1.57; Al -1.56 -1.56 1.74; Al -0.06 -0.06 -2.92; Al -0.04 2.95 0.07; Al 2.95 -0.05 0.07; Al -3.09 0.01 0.01; Al 0.01 -3.09 0.01; Al 0.03 0.03 3.12"}, "the highest saddle, in r²SCAN": {"on a hop in which": "an atom of Os moves 3.06 Å", "that atom's nearest atoms' distances, Å": {"Al": [2.36, 2.39, 2.41], "Ti": [2.42]}, "guest's nearest atoms' distances, Å": {"Os": [2.42, 2.49, 2.5, 2.57, 2.59, 2.6], "Al": [2.77, 2.88, 2.94, 2.94, 3.03]}, "guest's Bader charge, e": 1.4, "guest's Bader volume, Å³": 8.7, "guest's moment, μB": 0.0, "relaxation volume, Å³": 7.9, "atoms around the guest (x y z from it, Å)": "Os -1.67 -0.10 -1.75; Os 1.39 1.53 1.40; Os 1.35 -1.57 1.41; Os 1.36 1.45 -1.63; Os -1.65 1.41 1.41; Os 1.37 -1.49 -1.64; Al -1.67 -1.55 1.57; Al 2.88 -0.02 -0.10; Al -0.05 0.04 2.94; Al -0.17 2.94 -0.15; Al -0.11 -3.02 -0.20; Al -3.30 0.00 0.03; Al 0.10 -0.02 -3.34"}, "path": {"about": "Energies here are r²SCAN's with the quicker settings, over form A, which is the lowest with the final ones. These hops can be repeated without end, and each round advances the guest by 2.12 Å along [1 -1 0] on average.", "forms": {"A": {"energy, eV": 0.0, "form": "The guest is on a site of Al, 0.09 Å from its centre. Empty or shared site: Os (2.6 Å from the guest). An atom of Al (2.8 Å from the guest) stands on a site of Os."}, "B": {"energy, eV": 0.08, "form": "The guest is on a site of Al, 0.1 Å from its centre. Empty or shared site: Os (2.5 Å from the guest). An atom of Al (2.7 Å from the guest) stands on a site of Os."}, "C": {"energy, eV": 0.64, "form": "The guest is on a site of Os, 0.04 Å from its centre. Empty site: Os (4.2 Å from the guest)."}}, "hops": [{"from": "A", "to": "B", "in which": "an atom of Os moves 3.06 Å", "top, eV": 3.35}, {"from": "B", "to": "C", "in which": "an atom of Al moves 2.54 Å and the guest moves 2.49 Å", "top, eV": 2.07}, {"from": "C", "to": "B", "in which": "an atom of Al moves 2.54 Å and the guest moves 2.49 Å", "top, eV": 2.07}, {"from": "B", "to": "B", "in which": "an atom of Al moves 2.48 Å and an atom of Al moves 2.48 Å", "top, eV": 1.51}, {"from": "B", "to": "A", "in which": "an atom of Os moves 3.06 Å", "top, eV": 3.35}]}, "notes_on_the_results": {"doubts": ["A host atom's hop limits the path, and atoms can take wrong sites well under its top. Cycles with two host atoms on wrong sites weren't tried, so the barrier is an upper bound.", "The host's atoms are arranged otherwise in the lowest pair than round the lone vacancy. The other methods take r²SCAN's choice for each, which may itself make their binding energies differ."]}, "run_times": ["r²SCAN relaxation of the perfect supercell, in our DFT code (108 atoms): 31 s on 16 vCPUs (AMD EPYC).", "r²SCAN single points at the full cutoff, on the fine mesh with a search for lower electronic states, and on the coarse mesh, in our DFT code, 7 runs (107 to 108 atoms): 37 to 77 s each on one H100.", "single points in PBEsol, RPBE, optB86b-vdW, in our DFT code, 4 runs (107 to 108 atoms): 12 to 24 s each on one H100.", "relaxations of a reference crystal or molecule in each functional, in our DFT code, 8 runs (1 to 2 atoms): 6 to 20 s each on 8 vCPUs (AMD EPYC).", "a search for forms and paths with the learned potential PET-MAD-S 1.6, which only proposes structures (107 atoms): 868 s on 8 vCPUs (AMD EPYC).", "a stretch of the search for the lowest path, which is many r²SCAN relaxations and elastic bands, in our DFT code (107 atoms): 85 s on one H100.", "a search for single sites' forms with the learned potential PET-MAD-S 1.6, which only proposes structures, 2 runs (107 to 108 atoms): 106 to 306 s each on 4 vCPUs (Intel Xeon).", "r²SCAN relaxations of one site, in our DFT code, 2 runs (107 to 108 atoms): 28 to 110 s each on 8 vCPUs (AMD EPYC, AMD EPYC 9755)."]}